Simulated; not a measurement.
{"formula": "Mn6AlSi", "space_group": "P4/mmm", "property": "optical response and colour of a metal", "method": {"name": "r²SCAN", "program": "dft", "known_error": "In our tests on 21 metals, its reflectance near 633 nm missed the measured one by 4 percentage points in the median, but by 19 to 28 in copper, TiN and AuAl₂, and in an earlier test by 38 in VN."}, "notes": ["The spectrum is that of independent particles, without local fields or spin–orbit coupling. The free electrons' damping isn't calculated, but taken as 0.1 eV. The transitions between bands are smeared by 0.1 eV, and their lifetimes, which would smooth peaks and dips, are left out.", "A reflectance is a flat surface's at normal incidence, and the colour is that of its mirror reflection in daylight. They and ε are means over polarisations. The film is free-standing and has that mean ε, and the sunlight is AM1.5G. The sphere is far smaller than the wavelength, and a value for a range is a mean over photon energy.", "These are the figures of the magnetic order that is given, and can change much with that order. The plasma energy and colour can be far off if the moments are false. Its magnetic order, with its orbitals, has less symmetry than the structure, and so adds to any difference between polarisations. Domains, or warmth, would average that part out.", "The lowest plasmon is taken as the first energy at which ε₁ rises through zero with an ε₂ under 2, or under 5 if that zero is sharp. The strongest peak of energy loss can lie far higher. Over 8 eV ε₁ often grazes zero, so the plasmon can be many eV wide, and another zero could have counted. Its energy hasn't been tested against measurement.", "The remaining notes are on the crystal's structure and ground state.", "r²SCAN can give a metal moments that are too large, or that the real one lacks, and can choose the wrong order.", "r²SCAN's large moments on Mn made several metals' volumes over 5% too large in our tests."], "caution": "The crystal's structure or ground state is in some doubt; see the notes after the results.", "values": {"unscreened_plasma_energy_of_free_electrons_eV": 3.49, "polarisation_of_plasmon_and_onset": "across c", "lowest_plasmon_eV": 17.99, "interband_onset_eV": null, "reflectance_percent": {"450 nm": 47, "550 nm": 52, "633 nm": 54, "650 nm": 55}, "permittivity_at_633_nm": {"ε1": 1.2, "ε2": 22}, "interband_ε2": {"0.5 eV": 42, "0.75 eV": 40, "1 eV": 37, "1.25 eV": 29, "1.5 eV": 23, "2 eV": 21, "3 eV": 15, "5 eV": 8.6}, "colour_CIELAB": {"L*": 78, "a*": -1, "b*": 5, "C*": 5}, "sunlight_absorbed_by_an_opaque_piece_percent": 44, "daylight_through_a_10_nm_film_percent": 23, "width_of_hyperbolic_range_eV": null, "absorption_of_a_small_sphere_in_water_um2_per_um3": {"400 to 700 nm": 14, "700 to 1350 nm": 5.0}, "mean_interband_ε2_from_800_to_2500_nm": 34}, "structure": {"cell": {"a": 3.698, "c": 7.65}, "sites": [["Mn", "1a", 0, 0, 0], ["Mn", "1b", 0, 0, 0.5], ["Mn", "4i", 0, 0.5, 0.2557], ["Al", "1c", 0.5, 0.5, 0], ["Si", "1d", 0.5, 0.5, 0.5]], "relaxed_in": "r²SCAN", "starting_structure": "a guess, made by putting other elements into another crystal's structure, and relaxing or resizing it with learned potentials"}, "ground_state": {"method": "r²SCAN", "program": "dft", "energy_above_hull_meV_per_atom": 48, "magnetic_order": "ferrimagnetic", "kind_of_order_is_decided_in_this_method": false}, "notes_on_the_results": {"notes": ["The free electrons' plasma energy is 3.49 eV (4.1 across c and 1.8 along c). The plasmon is given for light polarised across c, where the crystal conducts best. That polarisation's ε₁ first rises through zero at 0.91 eV, but with an ε₂ of 34 that is too damped to count as a plasmon. The lowest zero that is sharp, or has little loss, is the plasmon at 17.99 eV.", "For light polarised across c, the ε₂ of the transitions between bands is already over 1 at 0.3 eV, the lowest energy that is looked at, so no onset is given. A clear window, in which it stays under 1 just above the plasmon, is looked for only where the plasmon lies under 5 eV.", "At 633 nm, by axis, ε is 0.47 + 24i across c and 2.8 + 19i along c. Depending on the polarisation, it reflects 56% across c and 51% along c, a contrast of 6 points by the unrounded values.", "The absorption of a small sphere of it in water has no strong, clear peak between 0.5 and 5 eV, but rises to 60 μm² per μm³ by 5 eV. The sphere's plasmon needs ε₁ near −3.5 and a small ε₂.", "From 3.30 eV to 4.29 eV, ε₁ is negative for one polarisation and positive for another, and that is the widest of several such stretches. But to count as hyperbolic it has to be larger in size than ε₂ in both, and no such range is 0.05 eV wide. Within that stretch it comes nearest at 3.56 eV, where ε is −2.0 + 14i across c and 1.9 + 13i along c.", "The order of its spins splits polarisations that the structure makes alike, so its contrast between polarisations and any hyperbolic range may owe something to that order, and aren't given as values.", "The remaining notes are on the crystal's structure and ground state.", "The magnetic order is undecided, since the lowest states are too close to rank with confidence.", "In its magnetic order, a distortion shifts atoms by up to 0.02 Å, which is averaged out in the structure that is given."]}, "run_times": {"this_property": ["r²SCAN single point with independent-particle optics (8 atoms, 784 k-points, 196-point k-mesh for the optics, 114 bands, k·p interpolation between the k-points, spin-polarised): 39 s on 16 vCPUs (AMD EPYC)."]}}